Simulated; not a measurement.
{"formula": "La2Pd2O5", "space_group": "P4_2/m", "property": "point defect", "of": {"defect": "O vacancy", "site": ["O", "2e", 0, 0, 0.25]}, "method": {"name": "r²SCAN supercell at one k-point, searched from several starting structures in PBEsol, corrected for its size, and set against HSE06's band edges", "program": "VASP 6.6.1, with our DFT code for the band edges and the permittivity, and pydefect 0.10.1 for the correction", "known_error": "Seven anion vacancies' levels were 0.6 eV from measured ones on average; formation energies were 0.5 eV off for Schottky and Frenkel pairs, nearly all in halides, and a like calculation of neutral oxygen vacancies was 0.8 eV off."}, "notes": ["In such a compound of Pd, HSE06's gap may be too wide as well as too narrow, and the levels' depths err with it. The edges' error also passes into the formation energies of charged states, and of those with a shallow or localised carrier.", "The remaining notes are on the crystal's structure and ground state.", "In our tests on compounds of Rh, Ir, Pd, Pt or Au with oxygen or a halogen, the gap in r²SCAN was typically 30 to 50% narrower than HSE06's, which may itself be too wide."], "caution": "Some of these results are doubtful; see the notes after them.", "values": {"host_band_gap_eV": 2.87, "stable_charges": [2, 1], "further_charges_may_be_stable": true, "transition_levels": [{"charges": "+2/+1", "above_valence_band_eV": null, "below_conduction_band_eV": null}], "formation_energy_with_fermi_level_at_valence_band_top_eV": {"+2": -0.52, "+1": null}, "formation_energy_with_fermi_level_in_mid_gap_eV": 2.35, "growth_for_these_energies": {"favours_the_defect": "most", "chemical_potentials_from_elements_at_0_K_eV": {"O": -1.6}, "in_equilibrium_with": ["elemental Pd", "solid La₂O₃ from the Materials Project"]}, "opposite_growth": {"chemical_potentials_from_elements_at_0_K_eV": {"O": -1.1}, "in_equilibrium_with": ["O₂ gas at 1000 K and 1 bar"], "adds_to_formation_energy_eV": 0.5}, "unpaired_electrons": {"+2": 0, "+1": 1}}, "structure": {"cell": {"a": 6.711, "c": 5.625}, "sites": [["La", "4j", 0.1078, 0.2632, 0], ["Pd", "4j", 0.4052, 0.6898, 0], ["O", "2e", 0, 0, 0.25], ["O", "8k", 0.2018, 0.5944, 0.2423]], "relaxed_in": "r²SCAN", "starting_structure": "a measured one from the Crystallography Open Database"}, "ground_state": {"method": "r²SCAN", "program": "our DFT code", "energy_above_hull_meV_per_atom": 0, "magnetic_order": "none"}, "notes_on_the_results": {"notes": ["Charges from +2 to 0 were calculated, in a supercell of 72 atoms whose images lie 11.0 Å apart. There, at one mean-value k-point, away from Γ, VASP relaxed six defect structures with PBEsol, and then, with r²SCAN, the best at each charge that the defect held. A relaxation stops, often at its first step in the second functional, once it is predicted to gain under 4 meV more in the first or 8 meV in the second, and that gain is counted. One that runs out of steps may have up to 50 meV left. The size correction (after Kumagai and Oba) uses a static permittivity of 17.4 to 18.0 by axis. Of two sites it is on the one that is lowest at a charge of +2, by 0.85 eV in PBEsol. Its other charges were started only there, and on another site its levels may differ.", "Aligned by the mean electrostatic potential, HSE06's valence-band top lies 0.78 eV below r²SCAN's, and its conduction-band bottom 0.64 eV above r²SCAN's, whose gap is 1.45 eV with the supercell's settings. Unless it is said below, a deep level stays put while those edges move, so its depth changes by that edge's shift.", "It isn't known whether the defect can turn negative.", "At a charge of +2, its 4 nearest La (at first 2.37 Å away) move about 0.2 Å outwards, and its 2 nearest O (at first 2.81 Å away) move about 0.2 Å inwards. At a charge of +1 the defect has the localised electron. 48% of its orbital is on one Pd, with 30% in all on four O nearby. The Pd's 4 bonds to O, of 2.04 to 2.07 Å, lengthen by 0.12 Å.", "The following capture's numbers are only for information, and aren't settled, since the energy of one of its two charges isn't. At a charge of +1 the defect can capture a hole from the valence-band top, which frees 2.40 eV. The atoms then move, by 2.1 amu^½ Å in mass-weighted distance, and give 0.60 eV to phonons, so the emission peaks at 1.80 eV. Of that relaxation, 0.17 eV is the correction for the cell's size, mostly for the ions' polarisation beyond it. The motion and its forces are only those within the cell. By the forces that set off that motion, the phonons' mean energy is 44 meV, and so the Huang–Rhys factor is 14. That makes the band 0.39 eV wide at half its height in the cold, and 0.46 eV at 300 K. The two states' parabolas cross 1.3 eV up, which is the classical barrier to capture without light. Any error in HSE06's gap passes into these energies.", "At a charge of +1 the electron is loosely trapped. In our tests such ones came out up to 1.1 eV deeper than in HSE06, so that charge's energy and levels aren't settled. Whether a charge more negative than +1 is stable isn't known, since that turns on an energy that this method can't give.", "These numbers aren't settled, and are only for information. With the Fermi level at the valence-band top, the formation energy came out at 1.88 eV at a charge of +1 and 4.70 eV or less at 0. A bound isn't a run's energy, but that of the next charge with a weakly bound carrier added. A localised carrier's energy is from an orbital of the distorted cell without it, and moves with its band edge from r²SCAN to HSE06. Counted from the valence-band top, the runs put the level (+2/+1) at 2.40 eV.", "O₂ is taken as no richer than at 1000 K and 1 bar, and all else is at 0 K. With the Fermi level less than 0.26 eV above the valence-band top its energy is below zero, so it would form until it had pushed the Fermi level back."]}, "run_times": {"this_property": ["Our DFT code, r²SCAN single point (18 atoms, 36 k-points): 9 s on 4 vCPUs (AMD EPYC).", "Our DFT code, HSE06 single point with band energies (18 atoms, 54 k-points, bands at 2 k-points): 1.9 min on 16 vCPUs (AMD EPYC).", "Our DFT code, r²SCAN single point with band energies (18 atoms, 90 k-points, bands at 4 k-points): 11 s on 4 vCPUs (AMD EPYC).", "Our DFT code, r²SCAN DFPT Γ-point phonons, permittivity and Born charges with their ground state (18 atoms, 54 k-points, further k-points of its own for the field's response): 55 s on 16 vCPUs (AMD EPYC).", "pydefect, finite-size charge corrections, 8 runs: 2 to 4 s each on 4 vCPUs, summing to 21 s.", "Its runs, timed or not, include those on the perfect crystal, and any on an element, but not those behind its hull of competing phases."]}}